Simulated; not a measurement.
{"formula": "Ba2GeAs2", "space_group": "P2_1/c", "property": "point defect", "of": {"defect": "As vacancy", "site": ["As", "4e", 0.2436, 0.099, 0.6671]}, "method": {"name": "r²SCAN+rVV10 supercell at one k-point, searched from several starting structures in PBEsol, corrected for its size, and set against HSE06's band edges", "program": "VASP 6.6.1, with our DFT code for the band edges and the permittivity, and pydefect 0.10.1 for the correction", "known_error": "Seven anion vacancies' levels were 0.6 eV from measured ones on average; formation energies were 0.5 eV off for Schottky and Frenkel pairs, nearly all in halides, and a like calculation of neutral oxygen vacancies was 0.8 eV off."}, "caution": "Some of these results are doubtful; see the notes after them.", "structure": {"cell": {"a": 8.743, "b": 9.69, "c": 7.662, "beta": 106.04}, "sites": [["Ba", "4e", 0.0034, 0.1418, 0.2577], ["Ba", "4e", 0.4824, 0.6625, 0.1022], ["Ge", "4e", 0.3604, 0.0318, 0.9756], ["As", "4e", 0.2363, 0.6003, 0.6637], ["As", "4e", 0.2436, 0.099, 0.6671]], "relaxed_in": "r²SCAN+rVV10", "starting_structure": "a calculated one from the Materials Project"}, "values": {"host_band_gap_eV": 0.91, "stable_charges": null, "transition_levels": [{"charges": "+1/0", "above_valence_band_eV": null, "below_conduction_band_eV": null}, {"charges": "0/-1", "above_valence_band_eV": null, "below_conduction_band_eV": null}], "formation_energy_with_fermi_level_at_valence_band_top_eV": {"+1": 0.33, "0": null, "-1": 1.44}, "formation_energy_with_fermi_level_in_mid_gap_eV": null, "growth_for_these_energies": {"favours_the_defect": "most", "chemical_potentials_from_elements_at_0_K_eV": {"As": -1.1}, "in_equilibrium_with": ["solid Ba₅As₄ (structure by analogy)", "solid BaGe₂ from the Materials Project"]}, "opposite_growth": {"chemical_potentials_from_elements_at_0_K_eV": {"As": -0.29}, "in_equilibrium_with": ["solid Ba₃As₄ (structure by analogy)", "solid Ba₃Ge₂As₄ (structure by analogy)"], "adds_to_formation_energy_eV": 0.81}, "unpaired_electrons": {"+1": 0, "0": 1, "-1": 0}}, "ground_state": {"method": "r²SCAN+rVV10", "program": "our DFT code", "energy_above_hull_meV_per_atom": 0, "magnetic_order": "none"}, "notes_on_the_results": {"notes": ["Charges from +3 to −1 were calculated, in a supercell of 60 atoms whose images lie 9.7 Å apart. There, at one mean-value k-point, away from Γ, VASP relaxed nine defect structures with PBEsol, and then, with r²SCAN+rVV10, the best at each charge that the defect held. A relaxation stops, often at its first step in the second functional, once it is predicted to gain under 4 meV more in the first or 8 meV in the second, and that gain is counted. One that runs out of steps may have up to 50 meV left. The size correction (after Kumagai and Oba) uses a static permittivity of 14.9 to 18.9 by axis. Of two sites it is on the one that is lowest at a charge of +3, by 0.01 eV in PBEsol. Its other charges were started only there, and on another site its levels may differ.", "Aligned by the mean electrostatic potential, HSE06's valence-band top lies 0.15 eV below r²SCAN+rVV10's, and its conduction-band bottom 0.10 eV above r²SCAN+rVV10's, whose gap is 0.66 eV with the supercell's settings. Unless it is said below, a deep level stays put while those edges move, so its depth changes by that edge's shift.", "At a charge of +1, its nearest Ge (at first 2.39 Å away) moves about 0.25 Å inwards. At a charge of −1, its nearest Ge (at first 2.39 Å away) moves about 0.2 Å inwards. At a charge of 0 the defect has the localised electron. 18% of its orbital is on one Ge, with 12% on another Ge and 7% on one As nearby. The first Ge's 2 bonds to As, of 2.39 Å, lengthen by 0.04 Å, and its bond to Ge, of 2.44 Å, lengthens by 0.13 Å.", "The following capture's numbers are only for information, and aren't settled, since the energy of one of its two charges isn't. At a charge of 0 the defect can capture a hole from the valence-band top, which frees 0.50 eV. The atoms then move, by 4.0 amu^½ Å in mass-weighted distance, and give 0.25 eV to phonons, so the emission peaks at 0.25 eV. Of that relaxation, 0.04 eV is the correction for the cell's size, mostly for the ions' polarisation beyond it. The motion and its forces are only those within the cell. By the forces that set off that motion, the phonons' mean energy is 16 meV, and so the Huang–Rhys factor is 16. That makes the band 0.15 eV wide at half its height in the cold, and 0.27 eV at 300 K. The two states' parabolas cross 0.06 eV up, which is the classical barrier to capture without light. Any error in HSE06's gap passes into these energies.", "At a charge of 0 the electron is loosely trapped. In our tests such ones came out up to 1.1 eV deeper than in HSE06, so that charge's energy and levels aren't settled. That charge may be the lowest in mid-gap, so the energy there isn't settled.", "These numbers aren't settled, and are only for information. The charges that came out stable are +1, 0 and −1. With the Fermi level at the valence-band top, the formation energy came out at 0.83 eV at a charge of 0. A localised carrier's energy is from an orbital of the distorted cell without it, and moves with its band edge from r²SCAN to HSE06. Counted from the valence-band top, the runs put the level (+1/0) at 0.50 eV and the level (0/−1) at 0.60 eV. In mid-gap the formation energy came out at 0.79 eV.", "The remaining notes are on the crystal's structure and ground state.", "At its size, the gap in r²SCAN+rVV10 is typically 20 to 40% too narrow, by our tests, and can be under half the real one."]}, "run_times": {"this_property": ["Our DFT code, r²SCAN single point (20 atoms, 16 k-points): 16 s on 4 vCPUs (AMD EPYC).", "Our DFT code, r²SCAN single point (20 atoms, 72 k-points): 14 s on 16 vCPUs (AMD EPYC).", "Our DFT code, r²SCAN single point with band energies, 3 runs (20 atoms, 40 k-points): from 13 s (bands at 29 k-points) to 34 s (bands at 99 k-points) on 16 vCPUs (AMD EPYC), summing to 62 s.", "Our DFT code, HSE06 single point with band energies (20 atoms, 24 k-points, bands at 3 k-points): 4.5 min on 32 vCPUs (AMD EPYC).", "Our DFT code, r²SCAN single point with band energies (20 atoms, 36 k-points, bands at 4 k-points): 10 s on 16 vCPUs (Intel Xeon).", "Our DFT code, r²SCAN DFPT Γ-point phonons, permittivity and Born charges with their ground state (20 atoms, 40 k-points, further k-points of its own for the field's response): 3.9 min on 16 vCPUs (AMD EPYC).", "pydefect, finite-size charge corrections, 24 runs: 2 to 5 s each on 4 vCPUs (AMD EPYC), summing to 80 s.", "Its runs, timed or not, include those on the perfect crystal, and any on an element, but not those behind its hull of competing phases."]}}